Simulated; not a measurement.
{"formula": "Y2MgPd4Ge3", "space_group": "P-4m2", "property": "plasma frequency and Fermi velocity", "method": {"name": "r²SCAN", "program": "The DFT code and BoltzTraP2 26.3.1", "known_error": "In our tests on 28 metals, its plasma frequencies missed the measured ones by 13% in the median and were mostly too high, most of all in the magnets Fe and FeSn, at 1.7 and 2.6 times the measured."}, "notes": ["BoltzTraP2 interpolated the bands from 702 irreducible k-points. The sums over the Fermi surface are at 300 K, without spin–orbit coupling. The plasma frequency is Drude's, unscreened. All electrons are taken to have one mean free path λ, which isn't calculated. Correlations that make electrons heavier are left out."], "values": {"plasma_frequency_eV": 4.04, "rms_fermi_velocity_1e5_m_per_s": 4.79, "resistivity_times_mean_free_path_1e-16_ohm_m2": 15.0, "lowest_plasma_frequency_eV": 3.18, "highest_plasma_frequency_eV": 4.4, "resistivity_times_mean_free_path_along_best_axis_1e-16_ohm_m2": 12.4, "resistivity_times_mean_free_path_along_worst_axis_1e-16_ohm_m2": 26.3}, "structure": {"cell": {"a": 4.176, "c": 10.64}, "sites": [["Y", "2g", 0, 0.5, 0.2606], ["Mg", "1a", 0, 0, 0], ["Pd", "1c", 0.5, 0.5, 0.5], ["Pd", "1d", 0, 0, 0.5], ["Pd", "2g", 0, 0.5, 0.8581], ["Ge", "1b", 0.5, 0.5, 0], ["Ge", "2g", 0, 0.5, 0.6323]], "relaxed_in": "r²SCAN", "starting_structure": "a calculated one from the Alexandria database"}, "ground_state": {"method": "r²SCAN", "program": "dft", "energy_above_hull_meV_per_atom": 63, "magnetic_order": "none"}, "notes_on_the_results": {"notes": ["The plasma frequency is 4.40 eV in the ab plane and 3.18 along c, with a root mean square of 4.04. On their own k-mesh, these sums have 0.50 states per eV and atom at the Fermi level.", "The resistivity times λ is 12.4 × 10⁻¹⁶ Ω m² in the ab plane and 26.3 along c, with a harmonic mean of 15.0."]}, "run_times": {"this_property": ["r²SCAN single point with band energies (10 atoms, 256 k-points, bands at 50 k-points): 23 s on 4 vCPUs (Intel Xeon).", "r²SCAN single point with band energies, 6 runs (10 atoms, 256 k-points): from 14 s (bands at 126 k-points) to 30 s (bands at 702 k-points) on 16 vCPUs (AMD EPYC), summing to 2.4 min.", "BoltzTraP2, band interpolation and Boltzmann transport, 4 runs (10 atoms, 8 bands): from 5 s (50 irreducible k-points) to 6 s (702 irreducible k-points) on 4 vCPUs (AMD EPYC), summing to 21 s.", "Together these used 42 vCPU-minutes."]}}